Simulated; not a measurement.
{"what": "The least recoil energy that knocks SiH off a surface, as in sputtering and in the ion step of plasma atomic layer etching", "surface": "bare Si(100), with buckled dimers (p(2×2)), then modified (added HBr: 1 in the cell, or 0.8 per nm²)", "kick": "It's given to the group SiH, led by its Si, along the outward normal.", "series": "Other records change the material, its ending, the modifier, its coverage, the kicked atoms or the angle.", "method": "Born–Oppenheimer molecular dynamics in plane-wave PAW DFT, with r²SCAN in VASP, a cutoff of 400 eV and no dipole correction. It has a shifted 2×2 mesh, Gaussian smearing of 0.08 eV, whose free energy it follows, and the PAW files Br, H and Si.", "search": "The kicked atoms are given one common velocity, and the rest start still, at 0 K. Velocity Verlet moves them on VASP's forces, with no thermostat and a time step that keeps each move under about 0.1 Å. As bonds stretch, the electrons are solved again from spin-polarised starts, and a lower state is taken. A trial near the threshold then goes back to about where that state became the lower. The energy that it still gains is added to the outward motion of the kicked atoms and their ligands. A trial ends once the leading atom has turned back, or has come clear, with whatever it carries, by 2.5 Å more than the covalent radii's sum and at least 4 Å, or by 0.8 Å less once it's over the whole slab and pulled by under 0.2 eV/Å. One that does neither in 1.6 ps or 700 steps, or that nears the slab's next image, counts as not leaving. One that is clear counts as leaving if it has energy to spare. That is its kinetic energy along the normal, less the binding that remains and the numerical drift of the total energy, of which a hot molecule, or one with atoms that weren't kicked, is charged only its rise's share. The binding comes from the slab and the fragment calculated apart, each neutral and as it stands. Kicks are tried until one that takes it off and one that doesn't lie within 6%. That assumes that a stronger kick never does less, which can fail where the atom runs into others or can take them with it. Where that seemed likely, a weaker kick was tried too.", "limits": "This is one site and one direction, and counts only the first flight. What leaves is taken to be neutral, and the electrons stay in their lowest state that was found. Their total spin is free to change, which a real flight may be too quick for, and would then cost more. There are no vibrations, which would spread the threshold, and no spin–orbit coupling, which would lower it for a heavy open-shell atom. It isn't the ion energy at which sputtering begins, since an ion passes on only part of its energy, and that has to be turned outwards.", "check_against_measurements": "Three thresholds in r²SCAN were checked against electron-beam damage. A threshold's largest part is the energy to free an atom, which was checked by 24 elements' cohesive energies, without zero-point or spin–orbit terms. In r²SCAN those are a mean of 0.36 eV (6%) off, and the differences between elements 0.51 eV (25%), of which 94% have the right sign. The three thresholds meet the marks that were set beforehand, but those differences miss theirs, of 20%, so a comparison between elemental solids is rough. Si's own cohesive energy is 4.67 eV, 0.2% over its sublimation enthalpy at 298 K (CODATA, 1989). Its bonds to other elements weren't checked.", "slab": "BrH₁₇Si₅₆, over 118 Å². The slab was cut from the bulk crystal, with 7 atomic layers and an H-capped back. The lowest 2 layers and their H are held. Of the surface before its modification: The p(2×2) buckling stands in for the real face's closely related c(4×2). The modified layer is the lowest, in r²SCAN+rVV10 in our DFT code, of those that learned potentials proposed after 4,109 trial structures. A plasma leaves a layer that is less ordered, and often thicker. Its lattice is r²SCAN+rVV10's, from our DFT code. Its free atoms were relaxed in r²SCAN in VASP, to a largest force of 0.04 eV/Å.", "threshold_in_r²SCAN": {"eV": 7.96, "between_eV": [7.748, 8.174], "found": "as the middle of those two kicks, to within 2.7%", "the_Si_leaves_just_above_it_as": "SiH", "ratio_to_the_frozen_removal_energy": 1.19}, "the_kicked_atoms": {"about": "In r²SCAN, before the kick. Bonds are judged by distance, up to 1.25 times the covalent radii's sum, but none is counted between a compound's cations, and only one for an H on a non-metal. Bader's charges scatter by about 0.1 e between like atoms, and divide a bond between the host's own atoms unreliably.", "kicked_mass_Da": 29.1, "depth_of_the_Si_under_the_highest_atom_Å": 2.02, "bonds_to_the_rest_Å": {"Si–Si": [2.36, 2.36, 2.41]}, "bonds_within_the_group_Å": {"Si–H": [1.49]}, "Bader_charges_e": {"the_kicked_Si": 0.76, "the_whole_group": 0.16, "mean_of_the_atoms_that_hold_it": {"Si": 0.14}}, "the_slab's_gap_on_these_k_points_eV": 0.63}, "frozen_removal_energy": {"about": "The energy to take the kicked atoms far away with every atom frozen, theirs and the slab's, as single points on the r²SCAN structure. The slab and the free atoms are each neutral, and each the lowest that a few starting spins led to. The other methods start from r²SCAN's electronic states, and only rVV10 has long-range dispersion. Nothing relaxes, so it's more than a desorption energy.", "eV": {"r²SCAN": 6.72, "r²SCAN+rVV10": 6.88, "PBEsol": 6.63, "RPBE": 5.91, "HSE06": 6.91}, "the_methods": "agree that it costs energy", "spread_eV": 1.0, "spread_%_of_r²SCAN's": 14.8, "moments_in_r²SCAN_μB": {"free SiH": 1, "the slab that is left": 0.0}, "note": "A level of the slab's is partly filled, by the smearing or at only some k-points, so its moment isn't an isolated vacancy's."}, "trials_in_r²SCAN": [{"kick_eV": 7.748, "outcome": "the Si turned back", "after_fs": 134, "steps_calculated": 117, "highest_rise_of_the_group's_centre_Å": 2.99, "gained_by_changes_of_spin_state_eV": 0.06, "drift_of_the_total_energy_%_of_the_kick": -0.3}, {"kick_eV": 8.174, "outcome": "SiH leaves", "after_fs": 316, "steps_calculated": 202, "highest_rise_of_the_group's_centre_Å": 5.87, "kinetic_energy_along_the_normal_eV": 0.07, "binding_that_remains_eV": 0.02, "spare_eV": 0.04, "gained_by_changes_of_spin_state_eV": 0.03, "drift_of_the_total_energy_%_of_the_kick": 0.4}, {"kick_eV": 9.705, "outcome": "SiH leaves", "after_fs": 118, "steps_calculated": 78, "highest_rise_of_the_group's_centre_Å": 5.48, "kinetic_energy_along_the_normal_eV": 2.18, "binding_that_remains_eV": 0.05, "spare_eV": 2.09, "gained_by_changes_of_spin_state_eV": 0.05, "drift_of_the_total_energy_%_of_the_kick": 0.4}], "the_slowest_flight_that_left": {"about": "In r²SCAN, after the kick of 8.174 eV. The rise, the kinetic energy and the pull are along the normal, for the centre of mass of the kicked atoms with any ligands that hung on them, less any that have broken away. Their moment is that within the PAW spheres, which hold only part of it.", "columns": ["fs", "rise_Å", "kinetic_energy_eV", "the_cell's_potential_energy_eV", "pull_back_eV_per_Å", "moment_μB"], "rows": [[7.47, 0.54, 7.11, 1.05, 3.58, 0.0], [15.62, 1.05, 4.88, 3.17, 4.76, 0.0], [26.1, 1.56, 2.56, 5.26, 3.99, 0.0], [39.28, 2.04, 1.57, 6.08, 1.52, 0.29], [56.06, 2.52, 1.01, 6.26, 0.84, 0.24], [76.09, 3.0, 0.77, 6.8, 0.24, 0.24], [100.93, 3.53, 0.57, 6.82, 0.43, 0.25], [127.48, 4.0, 0.41, 6.67, 0.38, 0.24], [161.19, 4.52, 0.37, 6.58, 0.12, 0.24], [198.42, 5.0, 0.17, 7.0, 0.39, 0.22], [260.73, 5.5, 0.07, 6.84, 0.13, 0.27]], "hardest_pull_eV_per_Å": 4.76, "at_a_rise_of_Å": 1.05, "as_SiH_comes_clear": {"angle_from_the_normal_deg": 70, "kinetic_energy_of_its_sideways_motion_eV": 0.55, "kinetic_energy_of_its_rotation_and_vibration_eV": 0.04, "kinetic_energy_of_the_slab_eV": 0.48, "largest_move_of_an_atom_of_the_slab_Å": 1.41}}, "tests_of_the_method": {"The frozen removal energy in r²SCAN on a Γ-centred 3×3 mesh": {"eV": 6.73, "difference_eV": 0.01, "difference_%": 0.2}}, "structure": {"about": "In Å, with atoms counted from 0.", "cell": [[10.872, 0.0, 0.0], [0.0, 10.872, 0.0], [0.0, 0.0, 25.0]], "symbols": ["Si", "Si", "Si", "Si", "Si", "Si", "Si", "Si", "Si", "Si", "Si", "Si", "Si", "Si", "Si", "Si", "H", "H", "H", "H", "H", "H", "H", "H", "H", "H", "H", "H", "H", "H", "H", "H", "Si", "Si", "Si", "Si", "Si", "Si", "Si", "Si", "Si", "Si", "Si", "Si", "Si", "Si", "Si", "Si", "Si", "Si", "Si", "Si", "Si", "Si", "Si", "Si", "Si", "Si", "Si", "Si", "Si", "Si", "Si", "Si", "Si", "Si", "Si", "Si", "Si", "Si", "Si", "Si", "H", "Br"], "positions": [[5.436, 5.436, 2.928], [8.154, 8.154, 2.928], [5.436, 0.0, 2.928], [8.154, 2.718, 2.928], [0.0, 5.436, 2.928], [2.718, 8.154, 2.928], [0.0, 0.0, 2.928], [2.718, 2.718, 2.928], [9.513, 6.795, 4.287], [1.359, 9.513, 4.287], [9.513, 1.359, 4.287], [1.359, 4.077, 4.287], [4.077, 6.795, 4.287], [6.795, 9.513, 4.287], [4.077, 1.359, 4.287], [6.795, 4.077, 4.287], [4.622, 4.638, 2.007], [6.25, 6.233, 2.007], [7.356, 7.339, 2.007], [8.951, 8.968, 2.007], [4.644, 10.056, 2.0], [6.227, 0.815, 2.0], [7.338, 1.927, 2.0], [8.969, 3.509, 2.0], [0.791, 6.251, 2.0], [10.08, 4.62, 2.0], [3.533, 8.945, 2.0], [1.903, 7.362, 2.0], [0.814, 0.798, 2.007], [10.057, 10.074, 2.007], [1.92, 1.904, 2.007], [3.515, 3.532, 2.007], [8.162, 5.428, 5.648], [0.042, 8.115, 5.645], [8.143, 0.009, 5.645], [10.828, 2.762, 5.638], [2.708, 5.446, 5.644], [5.39, 8.199, 5.642], [2.737, 10.853, 5.641], [5.474, 2.675, 5.645], [1.384, 6.781, 7.094], [4.063, 9.527, 7.107], [1.343, 1.376, 6.885], [4.09, 4.055, 6.913], [6.769, 6.82, 6.907], [9.534, 9.498, 6.915], [6.808, 1.334, 7.094], [9.495, 4.095, 7.096], [-0.002, 5.446, 8.494], [2.719, 8.149, 8.515], [0.033, -0.011, 8.218], [2.73, 2.686, 8.22], [5.436, 5.434, 8.238], [8.154, 8.153, 8.24], [5.441, 10.871, 8.516], [8.143, 2.72, 8.493], [4.233, 6.798, 9.778], [6.789, 9.356, 9.781], [4.045, 1.485, 9.749], [6.649, 4.073, 9.766], [9.518, 6.941, 9.769], [1.236, 9.547, 9.747], [9.615, 1.307, 9.719], [1.41, 3.974, 9.721], [3.48, 4.719, 10.496], [5.887, 7.699, 11.23], [2.258, 0.462, 10.898], [5.008, 3.118, 11.199], [7.46, 6.131, 10.502], [10.473, 8.585, 11.197], [8.869, 10.109, 10.498], [0.554, 2.162, 10.966], [0.178, 2.538, 12.356], [2.84, -0.124, 12.989]], "held_atoms": [0, 1, 2, 3, 4, 5, 6, 7, 8, 9, 10, 11, 12, 13, 14, 15, 16, 17, 18, 19, 20, 21, 22, 23, 24, 25, 26, 27, 28, 29, 30, 31], "kicked_atoms": [71, 72], "direction_of_the_kick": [0, 0, 1], "moves_of_over_0.2_Å_by_the_end_of_the_trial_at_8.174_eV": {"Si 62": [0.25, 0.28, 0.11], "Si 63": [-0.29, -0.25, 0.12], "Si 64": [-0.24, -0.1, -0.05], "Si 65": [-0.12, 0.12, -0.28], "Si 66": [0.98, -0.98, -0.23], "Si 70": [0.1, 0.24, -0.04], "Si 71": [3.26, -3.17, 5.87], "H 72": [3.62, -3.64, 6.04], "Br 73": [0.33, -0.33, -0.08]}}, "run_times": ["r²SCAN relaxation in VASP (74 atoms): 265 s on 32 vCPUs (AMD EPYC).", "single point in VASP (r²SCAN), 6 runs (72 to 74 atoms): 53 to 761 s each on 32 vCPUs (AMD EPYC, Intel Xeon).", "single points of a free atom or molecule in VASP, in several spin states (r²SCAN), 3 runs (2 atoms): 26 to 44 s each on 16 vCPUs (AMD EPYC, Intel Xeon).", "a leg of a r²SCAN trajectory in VASP, 8 runs (74 atoms): 2,936 to 4,657 s each on 32 vCPUs (AMD EPYC, Intel Xeon).", "single points in VASP (r²SCAN, r²SCAN+rVV10, PBEsol, RPBE), 2 runs (72 to 74 atoms): 118 to 234 s each on 32 vCPUs (AMD EPYC, Intel Xeon).", "single points of a free atom or molecule in VASP, in several spin states (r²SCAN, r²SCAN+rVV10, PBEsol, RPBE) (2 atoms): 45 s on 16 vCPUs (Intel Xeon).", "r²SCAN single point in VASP, with Bader's charges by critic2 (74 atoms): 90 s on 32 vCPUs (AMD EPYC).", "single points in VASP (r²SCAN, HSE06), 2 runs (72 to 74 atoms): 639 to 1,173 s each on 32 vCPUs (AMD EPYC, Intel Xeon).", "single points of a free atom or molecule in VASP, in several spin states (r²SCAN, HSE06) (2 atoms): 63 s on 16 vCPUs (Intel Xeon)."]}